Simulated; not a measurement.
{"material": "amorphous Si₃N₄", "defect": "Lu in place of Si", "method": "These results are calculated by density functional theory, in the hybrid HSE06 unless a key names another functional. The film is modelled by 6 periodic cells, with no surface, which were chosen from 32 for a low energy, a wide gap and few dangling bonds. First learned NEP potentials quenched them from the melt at about 20 K/ps and a chosen density, with springs against gas molecules, and the learned PET-MAD-S 1.6 annealed those. r²SCAN then aged each by keeping whichever of over 100 local disturbances lowered it, and r²SCAN+rVV10 relaxed it to zero stress. Plain r²SCAN then relaxed its atoms once more. Each site is a random Si atom of a cell. The film only relaxes about the defect, and isn't melted or annealed with it, so an impurity that was there during growth may be bonded otherwise. Our plane-wave PAW DFT code relaxed each charge at fixed volume and spin, first in r²SCAN (500 eV) from distorted starts and from the neighbouring charges' structures, and then in HSE06 (450 eV) from the best of those, at Γ. Spin–orbit coupling and zero-point motion are left out. Charged cells have Kumagai and Oba's correction, and vertical levels that of Gake et al., both in our own code, with the film's dielectric constants from perturbation theory in r²SCAN, at Γ in one to three of its cells.", "known_error": "In our tests, mostly on vacancies, H and main-group guests in oxides and nitrides, a site's thermodynamic level in HSE06 moved by 0.05 eV in VASP at the same structures (root mean square), by 0.2 in a cell four times as large, and by 0.2 with 60% more starts, which moved a mean of six sites by 0.1. Most hardly moved, and a few by 1 eV or more. Those starts moved HSE06's vertical levels by 0.4 eV, and formation energies in both HSE06 and r²SCAN by 0.2, apart from two sites in Si₃N₄. Where we compared them, HSE06's gaps of such cells lay from about 1.5 eV under measured ones (SiO₂ and AlN) to about 1 over (Nb₂O₅), so whether a level near an edge is in a real film's gap isn't settled.", "check_against_measurements": "We found no measured level of an identified defect in an amorphous nitride. In HSE06, eleven vertical levels in amorphous oxides were 0.9 eV from measured absorption, photoemission and detrapping energies (root mean square), which misses our bar of 0.6, though an absorption also has the attraction that these leave out. The error in a change was 1.2 eV, against 2.1 for predicting none. HSE06's thermodynamic levels in two silicate glasses failed against redox potentials in melts: under 80% of pairs were in order, and changes were worse than predicting none. A melt compensates each charge and these cells don't, and the errors follow the defect's charge, by about 1 eV for each unit.", "definitions": "A level is the Fermi level at which two relaxed charges are equal in energy, whatever barrier lies between them. A vertical level keeps the atoms of its first charge, and has no attraction between electron and hole. Each method's edges are its own highest filled and lowest empty levels of the same cell with nothing added. They can be tail states, and they and the film's own traps can lie on the miscoordinated atoms that a fast quench leaves. U is the level at which a charge gains an electron less that at which it loses one. It is given only at sites where every carrier is on or beside the defect, and the spin on the Lu changes in both steps with no bond between anions made or broken, so its mean needn't be the difference of the mean levels. A carrier counts as spread if under about half of it lies in a sphere of 15 atoms' volume. So small a cell can't hold a shallow, hydrogen-like state. A state with no unpaired electron is spin-restricted. Each method has its own state of each charge, which is the lowest that it found, except that one with a spread carrier has to be 0.7 eV lower to count, and one with a carrier trapped elsewhere 0.5 eV. Charges that weren't tried can be lower, as the film itself can trap further carriers. A bond is any contact within 0.45 Å of the covalent radii's sum that no third atom bridges at over 80°. Formation energies have the Fermi level at the method's own valence edge, and exchange atoms with hcp Lu and Si. They leave out what the glass itself gained, where undoing the defect shows a gain. If the Lu held all the change, its formal valence would be the charge plus 4. An atom's spin or share is that in its Voronoi cell.", "charges_tried": ["0", "−1"], "site": "4 of 6", "place_angstrom": [4.19, 7.75, 2.26], "bonds_of_the_Si_that_was_there_in_r2scan": "N at 1.74, N at 1.75, N at 1.77, N at 1.79 Å", "the_host_cells_atoms_by_number_of_bonds_in_r2scan": {"N": {"2": 3, "3": 56, "4": 5}, "Si": {"4": 46, "5": 2}}, "structure_before_relaxing_made_from_the_r2scan_host": {"lattice_angstrom": [[10.895, -0.11, -0.23], [-0.111, 10.593, 0.037], [-0.231, 0.037, 10.568]], "positions_angstrom": {"N1": [8.18, 4.23, 0.93], "N2": [6.52, 0.1, 9.46], "N3": [7.82, 9.2, 4.79], "N4": [3.16, 2.53, 0.58], "N5": [0.16, 4.86, 8.09], "N6": [5.73, 0.32, 6.84], "N7": [5.23, 3.56, 2.25], "N8": [5.9, 0.13, 4.06], "N9": [1.57, 10.33, 7.78], "N10": [7.11, 6.58, 0.59], "N11": [5.29, 4.15, 7.15], "N12": [2.09, 9.65, 10.44], "N13": [7.27, 9.54, 2.02], "N14": [4.32, 7.58, 6.56], "N15": [3.23, 3.65, 5.17], "N16": [2.48, 4.24, 2.72], "N17": [7.47, 2.34, 8.16], "N18": [1.25, 0.19, 2.22], "N19": [9.86, 2.35, 6.88], "N20": [9.54, 6.27, 9.98], "N21": [8.59, 1.46, 0.4], "N22": [4.88, 6.47, 9.06], "N23": [1.02, 7.09, 6.51], "N24": [9.58, 3.28, 4.01], "N25": [4.81, 5.26, 4.49], "N26": [6.9, 1.74, 2.34], "N27": [1.92, 1.7, 6.45], "N28": [6.91, 8.38, 7.76], "N29": [8.71, 10.39, 7.96], "N30": [4.51, 9.2, 8.72], "N31": [4.66, 8.19, 0.63], "N32": [4.71, 6.1, 1.79], "N33": [8.92, 7.16, 2.11], "N34": [7.29, 5.13, 8.63], "N35": [2.18, 9.92, 4.8], "N36": [9.76, 3.53, 9.56], "N37": [10.87, 2.75, 1.55], "N38": [7.17, 5.26, 3.31], "N39": [8.37, 8.78, 10.25], "N40": [5.85, 2.62, 10.38], "N41": [7.79, 4.11, 5.99], "N42": [1.22, 1.8, 4.05], "N43": [1.27, 2.48, 8.97], "N44": [5.33, 8.03, 3.6], "N45": [9.33, 7.93, 6.5], "N46": [3.6, 4.05, 9.38], "N47": [-0.28, 8.82, 8.97], "N48": [2.66, 8.55, 2.48], "N49": [1.31, 4.8, 0.21], "N50": [10.42, 10.21, 5.78], "N51": [2.99, 6.85, 4.39], "N52": [9.47, 0.51, 3.03], "N53": [5.72, 2.46, 4.88], "N54": [2.82, 5.52, 7.28], "N55": [0.02, 5.5, 2.73], "N56": [2.38, 7.81, 8.79], "N57": [3.78, 1.49, 3.0], "N58": [8.13, 1.24, 5.53], "N59": [3.88, 1.31, 8.79], "N60": [9.49, 5.95, 4.81], "N61": [0.95, 4.51, 5.32], "N62": [0.29, 7.95, 4.06], "N63": [0.25, 8.2, 1.18], "N64": [6.75, 6.78, 5.57], "Si65": [7.53, 9.54, 8.91], "Si66": [2.08, 3.61, 10.06], "Si67": [6.29, 0.96, 5.51], "Si68": [5.5, 5.11, 2.94], "Si69": [5.27, 7.87, 7.98], "Si70": [10.62, 7.15, 2.35], "Si71": [8.03, 5.71, 1.96], "Si72": [4.94, 7.01, 5.02], "Si73": [5.34, 6.65, 0.23], "Si74": [1.35, 0.1, 6.06], "Si75": [7.65, 8.09, 6.18], "Si76": [7.79, 5.53, 4.99], "Si77": [4.2, 5.05, 8.19], "Si78": [5.13, 0.16, 8.33], "Si79": [10.46, 7.28, 5.35], "Si80": [6.63, 3.06, 1.33], "Si81": [-0.21, 3.17, 8.38], "Si82": [4.85, 3.74, 5.55], "Si83": [8.1, 0.59, 1.91], "Si84": [1.75, 2.88, 5.28], "Si85": [2.38, 0.58, 3.5], "Si86": [2.02, 8.28, 4.08], "Si87": [7.11, 1.65, 9.69], "Si88": [3.44, 8.7, 9.91], "Si89": [10.62, 5.05, 9.49], "Si90": [6.99, 3.97, 7.55], "Si91": [8.9, 2.9, 5.45], "Si92": [9.89, 9.35, 7.28], "Si93": [9.53, 2.9, 0.5], "Si94": [7.93, 5.56, 10.0], "Si95": [7.91, 8.21, 1.15], "Si96": [9.12, -0.08, 4.68], "Si97": [0.98, 4.37, 1.87], "Si98": [1.35, 9.15, 8.96], "Si99": [2.68, 7.22, 7.19], "Si100": [3.54, 2.98, 2.14], "Si101": [11.0, 1.32, 2.58], "Si102": [2.93, 5.1, 4.26], "Si103": [5.48, 1.63, 3.37], "Si104": [6.51, 9.3, 3.63], "Si105": [1.56, 9.36, 1.39], "Si106": [1.18, 5.39, 6.84], "Si107": [2.27, 1.35, 8.1], "Si108": [10.42, 4.69, 4.07], "Si109": [8.53, 1.32, 7.27], "Si110": [9.9, 7.98, 10.1], "Si111": [4.21, 2.55, 9.93], "Lu112": [4.19, 7.75, 2.26]}}, "gap_in_hse06_ev": 4.14, "gap_in_r2scan_ev": 3.26, "levels": [{"charges": "0/−1", "above_valence_edge_in_hse06_ev": 0.85, "below_conduction_edge_in_hse06_ev": 3.29, "above_valence_edge_in_r2scan_ev": 0.32, "notes_on_hse06": ["Here a carrier lies mainly on the film's atoms beyond the defect's first neighbours at charge 0, in a trap that the film has anyway or that the defect made."]}], "states_in_hse06": [{"charge": "0", "unpaired_electrons": 1, "carriers": "some trapped elsewhere in the film", "lowest_of_the_charges_tried_at_fermi_levels": "below 0.85 eV", "formation_energy_in_r2scan_ev": -0.09, "bonds_of_the_added_Lu": "N at 2.10, N at 2.14, N at 2.22, N at 2.27, N at 2.32 Å", "atoms_with_most_spin": [{"atom": "N34", "spin": 0.69, "from_the_added_atom_angstrom": 6.0, "bonds": "Si at 1.66, Si at 1.69 Å"}, {"atom": "N22", "spin": 0.21, "from_the_added_atom_angstrom": 4.5, "bonds": "Si at 1.76, Si at 1.78, Si at 1.82 Å"}], "other_minima": [{"uncorrected_energy_over_this_in_hse06_ev": 0.24, "unpaired_electrons": 1}], "unpaired_electrons_tried_in_either_method": [1], "starts": {"HSE06": 3, "r²SCAN": 11}, "largest_force_ev_per_angstrom": 0.02, "relaxed_positions_of_atoms_that_moved_over_0.15_angstrom": {"N1": [8.17, 4.0, 1.16], "N4": [3.17, 2.7, 0.6], "N6": [5.86, 0.13, 6.91], "N7": [5.24, 3.42, 2.5], "N9": [1.6, 10.48, 7.71], "N10": [7.01, 7.23, -0.04], "N14": [4.48, 7.53, 6.5], "N15": [3.31, 3.75, 4.92], "N16": [2.3, 4.26, 2.64], "N18": [1.13, 0.3, 2.05], "N20": [9.46, 6.55, 9.58], "N22": [5.08, 6.29, 8.88], "N23": [1.11, 7.09, 6.37], "N24": [9.68, 3.22, 4.14], "N25": [5.13, 5.35, 4.53], "N27": [2.01, 1.85, 6.44], "N28": [7.15, 8.14, 8.01], "N30": [4.61, 9.1, 8.8], "N31": [4.15, 7.51, 0.41], "N32": [5.5, 5.75, 1.59], "N33": [8.83, 7.05, 1.91], "N38": [7.52, 5.14, 3.46], "N39": [8.57, 9.02, 10.37], "N44": [5.64, 7.93, 3.84], "N45": [9.51, 8.01, 6.55], "N47": [-0.21, 9.06, 8.97], "N48": [2.61, 9.09, 2.61], "N49": [1.16, 4.88, 0.14], "N50": [10.42, 10.37, 5.8], "N51": [2.6, 6.79, 4.05], "N55": [-0.33, 5.44, 2.67], "N56": [2.38, 7.91, 8.53], "N60": [9.64, 5.91, 4.96], "N61": [1.07, 4.54, 5.2], "N62": [0.13, 8.04, 3.99], "N64": [7.06, 6.73, 5.81], "Si65": [7.6, 9.61, 9.06], "Si68": [5.86, 5.0, 3.01], "Si70": [10.49, 7.24, 2.29], "Si71": [8.6, 5.33, 2.15], "Si72": [5.46, 6.93, 5.17], "Si73": [5.45, 6.52, 0.11], "Si74": [1.34, 0.28, 5.99], "Si75": [7.86, 8.15, 6.24], "Si76": [7.97, 5.47, 5.1], "Si84": [1.88, 2.84, 5.13], "Si85": [2.39, 0.33, 3.32], "Si86": [1.86, 8.39, 4.03], "Si88": [3.38, 8.53, 9.82], "Si89": [10.45, 5.15, 9.37], "Si92": [9.97, 9.51, 7.28], "Si94": [7.72, 6.67, 9.2], "Si97": [0.82, 4.34, 1.76], "Si98": [1.42, 9.28, 8.85], "Si99": [2.77, 7.25, 7.02], "Si102": [2.54, 5.12, 4.18], "Si110": [10.0, 8.14, 10.06], "Lu112": [4.08, 7.36, 2.49]}}, {"charge": "−1", "unpaired_electrons": 0, "lowest_of_the_charges_tried_at_fermi_levels": "above 0.85 eV", "formation_energy_in_r2scan_ev": 0.23, "correction_included_in_hse06_ev": -0.05, "bonds_of_the_added_Lu": "N at 2.08, N at 2.13, N at 2.23, N at 2.28, N at 2.31, N at 3.02 Å", "other_minima": [{"uncorrected_energy_over_this_in_hse06_ev": 0.19, "unpaired_electrons": 0}], "unpaired_electrons_tried_in_either_method": [0], "starts": {"HSE06": 2, "r²SCAN": 7}, "largest_force_ev_per_angstrom": 0.013, "relaxed_positions_of_atoms_that_moved_over_0.15_angstrom": {"N1": [8.17, 4.0, 1.17], "N4": [3.17, 2.69, 0.6], "N6": [5.86, 0.16, 6.9], "N7": [5.24, 3.41, 2.49], "N9": [1.61, 10.47, 7.72], "N10": [7.04, 7.18, -0.04], "N14": [4.45, 7.53, 6.5], "N15": [3.3, 3.75, 4.93], "N16": [2.31, 4.26, 2.65], "N18": [1.12, 0.31, 2.06], "N20": [9.5, 6.56, 9.63], "N22": [4.92, 6.37, 8.91], "N24": [9.67, 3.22, 4.12], "N25": [5.1, 5.35, 4.51], "N27": [2.01, 1.84, 6.44], "N28": [7.11, 8.16, 7.99], "N31": [4.28, 7.72, 0.47], "N32": [5.42, 5.75, 1.56], "N33": [8.84, 7.05, 1.92], "N38": [7.5, 5.16, 3.44], "N39": [8.56, 9.03, 10.37], "N44": [5.62, 7.94, 3.84], "N45": [9.48, 8.01, 6.56], "N47": [-0.22, 9.07, 8.98], "N48": [2.6, 9.09, 2.62], "N49": [1.17, 4.87, 0.14], "N50": [10.41, 10.36, 5.81], "N51": [2.57, 6.79, 4.05], "N55": [-0.33, 5.44, 2.67], "N56": [2.36, 7.9, 8.57], "N60": [9.62, 5.91, 4.95], "N61": [1.06, 4.54, 5.21], "N62": [0.11, 8.04, 4.01], "N64": [7.04, 6.73, 5.79], "Si68": [5.83, 5.01, 2.98], "Si70": [10.49, 7.25, 2.29], "Si71": [8.6, 5.34, 2.15], "Si72": [5.44, 6.93, 5.17], "Si73": [5.44, 6.57, 0.1], "Si74": [1.34, 0.27, 6.01], "Si75": [7.83, 8.15, 6.26], "Si76": [7.94, 5.46, 5.09], "Si84": [1.88, 2.84, 5.14], "Si85": [2.39, 0.33, 3.33], "Si86": [1.85, 8.39, 4.04], "Si88": [3.39, 8.57, 9.82], "Si89": [10.44, 5.13, 9.38], "Si92": [9.95, 9.5, 7.28], "Si94": [7.76, 6.55, 9.22], "Si97": [0.82, 4.34, 1.77], "Si98": [1.41, 9.28, 8.86], "Si99": [2.76, 7.23, 7.06], "Si102": [2.54, 5.12, 4.19], "Si110": [10.0, 8.15, 10.07], "Lu112": [4.07, 7.36, 2.51]}}]}